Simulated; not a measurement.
{"formula": "K2AgCuCl6", "space_group": "C2/m", "property": "plasma frequency and Fermi velocity", "method": {"name": "r²SCAN+U+rVV10 (U = 3 eV on Cu)", "program": "The DFT code and BoltzTraP2 26.3.1", "known_error": "In our tests on 28 metals, its plasma frequencies missed the measured ones by 13% in the median and were mostly too high, most of all in the magnets Fe and FeSn, at 1.7 and 2.6 times the measured."}, "notes": ["BoltzTraP2 interpolated the bands from 322 irreducible k-points. The sums over the Fermi surface are at 300 K, without spin–orbit coupling. The plasma frequency is Drude's, unscreened. All electrons are taken to have one mean free path λ, which isn't calculated. Correlations that make electrons heavier are left out.", "These figures depend on the U, and this method can leave a real Mott insulator metallic.", "These are the figures of the magnetic order that is given, and can change much with that order.", "The remaining notes are on the crystal's structure and ground state.", "r²SCAN+U+rVV10 can choose the wrong magnetic order, or give one to a crystal that really has none."], "caution": "Some of these results are doubtful; see the notes after them.", "structure": {"cell": {"a": 9.515, "b": 10.094, "c": 6.808, "beta": 132.99}, "sites": [["K", "4g", 0, 0.2529, 0], ["Ag", "2c", 0, 0, 0.5], ["Cu", "2d", 0, 0.5, 0.5], ["Cl", "4h", 0, 0.2746, 0.5], ["Cl", "4i", 0.1968, 0, 0.979], ["Cl", "4i", 0.3019, 0, 0.5854]], "relaxed_in": "r²SCAN+U+rVV10 (U = 3 eV on Cu)", "starting_structure": "a calculated one from the Alexandria database"}, "values": {"plasma_frequency_eV": 1.13, "rms_fermi_velocity_1e5_m_per_s": 3.01, "resistivity_times_mean_free_path_1e-16_ohm_m2": 120, "lowest_plasma_frequency_eV": 0.94, "highest_plasma_frequency_eV": 1.32, "resistivity_times_mean_free_path_along_best_axis_1e-16_ohm_m2": 88.5, "resistivity_times_mean_free_path_along_worst_axis_1e-16_ohm_m2": 194}, "ground_state": {"method": "r²SCAN+U+rVV10", "program": "dft", "energy_above_hull_meV_per_atom": 21, "magnetic_order": "antiferromagnetic"}, "notes_on_the_results": {"notes": ["The plasma frequency is 1.32 eV at 6° from a, 1.10 at 6° from the normal to the ab plane and 0.94 along b, with a root mean square of 1.13. On their own k-mesh, these sums have 0.13 states per eV and atom at the Fermi level.", "The resistivity times λ is 88.5 × 10⁻¹⁶ Ω m² at 8° from a, 116 at 8° from the normal to the ab plane and 194 along b, with a harmonic mean of 120.", "In this method it has few carriers, whose number rests on a slight overlap of the bands, so these figures are only rough.", "The remaining notes are on the crystal's structure and ground state.", "Against the structure on which the magnetic orders were first compared, the lowest one's relaxation strains the crystal by up to 2.6% and shifts atoms by up to 0.10 Å.", "The crystal comes out as a metal with its U, which suits insulators: a U favours moments, and an order of charges or orbitals that would open a gap can be missed."]}, "run_times": {"this_property": ["r²SCAN+U+rVV10 single point with band energies, 5 runs (20 atoms, 196 k-points, spin-polarised): from 51 s (bands at 48 k-points) to 2.8 min (bands at 320 k-points) on 16 vCPUs (Intel Xeon), summing to 8.9 min.", "BoltzTraP2, band interpolation and Boltzmann transport, 3 runs (20 atoms, 8 bands): from 2 s (48 irreducible k-points) to 3 s (322 irreducible k-points) on 4 vCPUs (AMD EPYC), summing to 7 s.", "Together these used 2.4 vCPU-hours."]}}